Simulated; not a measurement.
{"formula": "MnIrSn", "space_group": "F-43m", "property": "relaxed structure and ground state", "method": {"name": "PBEsol", "program": "VASP 6.6.1", "in_general": "The crystal is relaxed with density functional theory in VASP, a plane-wave PAW code, using PBEsol, a GGA functional, with spin. DFT starts from a learned potential's guess (PET-MAD or PET-OMat) where that lies near the starting structure, and from the starting structure too where the guess goes far. A few collinear magnetic orders are tried wherever a moment survives, and the relaxation keeps the starting symmetry unless such an order lowers it. All this is at 0 K, for perfectly ordered crystals, without zero-point energy, spin–orbit coupling, a Hubbard U or long-range dispersion forces. VASP gives the energies, forces and stresses, and our own optimiser moves the atoms and the cell, with the stress corrected for the finite cutoff."}, "caution": "Some of these results are doubtful; see the notes after them.", "values": {"volume_Å3_per_atom": 18.53, "density_g_per_cm3": 10.93, "formation_energy_eV_per_atom": -0.014, "band_gap_eV": 0.0, "magnetic_order": "antiferromagnetic", "net_spin_moment_μB_per_formula_unit": 0.0, "largest_atomic_spin_moment_μB": 3.37}, "structure": {"cell": {"a": 6.058}, "sites": [["Mn", "4a", 0, 0, 0], ["Ir", "4c", 0.25, 0.25, 0.25], ["Sn", "4b", 0.5, 0.5, 0.5]], "relaxed_in": "PBEsol", "starting_structure": "a calculated one from the Open Quantum Materials Database", "before_relaxation": {"space_group": "F-43m", "cell": {"a": 6.149}, "sites": [["Mn", "4a", 0, 0, 0], ["Ir", "4c", 0.25, 0.25, 0.25], ["Sn", "4b", 0.5, 0.5, 0.5]]}}, "notes_on_the_results": {"notes": ["Relaxed MnIrSn: space group F-43m, 3 atoms in the primitive cell, 18.53 Å³ per atom, 10.93 g/cm³", "Neighbours: Mn has 4 Ir at 2.62 Å and 6 Sn at 3.03 Å. Ir has 4 Mn at 2.62 Å and 4 Sn at 2.62 Å. Sn has 4 Ir at 2.62 Å and 6 Mn at 3.03 Å.", "Formation energy: −0.014 eV per atom, from α-Mn (space group I-43m, taken as ferrimagnetic, unlike the real metal), fcc Ir (space group Fm-3m) and white Sn (space group I4_1/amd; PBEsol puts this form 30 meV per atom lower than grey Sn).", "Magnetism: antiferromagnetic, with no net moment. Spins are opposed in half of the Mn–Mn pairs at 4.28 Å and in all at 6.06 Å. The spins form alternating (111) layers, 3.5 Å apart. The moments within atomic spheres, whose radii are about 0.4 of each atom's shortest bond and so grow with it, are Mn ±3.37, Ir ±0.04 μB.", "This is the lowest state found from six collinear starts. On the structure relaxed from parallel spins, rougher runs with fewer k-points give the states these energies in meV per Mn, by the share of Mn–Mn pairs that are opposed: 2/3 at 4.29 Å and none at 6.07 Å, −165; 2/3 at 4.29 Å and 1/3 at 6.07 Å, −159; this order (half at 4.29 Å and all at 6.07 Å), −158; 7/12 at 4.29 Å and half at 6.07 Å, −141; parallel, 0. With each relaxed and with the full k-points, this state lies 170 meV per Mn below parallel spins. The order that is lowest in the list ends 6.8 meV per Mn above this one. The list leaves out further states, from −104 up.", "This order shifts atoms by up to 0.04 Å, which is averaged out in the structure above.", "Band gap (PBEsol): none, so it is a metal. The density of states at the Fermi level, averaged over about 0.1 eV, is 0.57 per eV per atom."]}, "run_times": {"this_calculation": ["The learned potential PET-OMat, first guess at the structure, which DFT may not use (3 atoms): 10 s on 4 vCPUs (AMD EPYC).", "VASP, PBEsol single point, 12 runs (spin-polarised): from 21 s (3 atoms, 432 k-points, light settings) to 4.8 min (12 atoms, 128 k-points, light settings) on 16 vCPUs, summing to 19 min.", "The learned potential PET-OMat, finite-difference Hessian to precondition DFT's relaxation, 4 runs: from 12 s to 13 s (both of those: 3 atoms) on 4 vCPUs (AMD EPYC), summing to 49 s.", "VASP, PBEsol relaxation, 4 runs (spin-polarised): from 32 s (3 atoms, 7×7×7 k-mesh, 2 steps) to 4.3 min (6 atoms, 196 k-points, 5 steps) on 16 vCPUs, summing to 10 min.", "VASP, PBEsol single point with band energies (6 atoms, 500 k-points, bands at 98 k-points, spin-polarised): 3.1 min on 16 vCPUs (AMD EPYC).", "Together these used 8.5 vCPU-hours."]}}